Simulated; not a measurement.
{"material": "amorphous La₉₀Al₁₀ oxide", "nominal_atomic_percent": {"Al": 4.0, "La": 36.0, "O": 60.0}, "how_its_cells_were_made": "The learned potential PET-MAD-S 1.6 cooled 6 melts of about 100 atoms (starting temperature 3700 to 4100 K) at 82 to 270 K/ps, with its pressure corrected to DFT's, to 45% of their starting temperature, and then to 300 K in a few ps. VASP, in r²SCAN+rVV10 without spin, then relaxed each glass's atoms and volume at 0 K. Springs kept the hot anions from pairing. So fast a quench leaves more disorder than a real glass has, and the composition may really crystallise or unmix.", "cell": "Number 3 of 6. One cell's values scatter about the glass's.", "atoms_in_the_cell": {"Al": 4, "La": 36, "O": 60}, "structure": {"method": "A learned potential's quench, last relaxed in r²SCAN+rVV10 by our DFT code.", "cubic_cell_side_angstrom": 11.886, "positions_angstrom": {"Al": [[8.93, 8.51, 0.85], [6.54, 10.34, 5.8], [8.42, 0.91, 6.39], [0.43, 9.58, 5.4]], "La": [[0.37, 7.94, 1.93], [8.93, 9.09, 7.5], [4.42, 4.97, 5.63], [9.94, 4.94, 1.53], [2.38, 3.0, 7.76], [0.74, 4.06, 3.83], [10.39, 6.93, 10.12], [4.37, 0.3, 10.87], [3.8, 9.18, 4.89], [4.69, 4.63, 9.93], [7.75, 5.79, 7.63], [3.84, 6.55, 2.32], [8.08, 11.39, 10.58], [10.86, 6.86, 5.4], [1.92, 7.16, 8.05], [10.86, 0.44, 8.11], [7.1, 7.18, 3.94], [0.26, 0.82, 4.86], [6.65, 7.11, 11.4], [11.71, 10.2, 10.84], [3.07, 2.88, 1.69], [1.46, 5.23, 11.29], [3.06, 8.76, 11.39], [2.33, 11.13, 2.25], [9.43, 10.18, 3.94], [4.63, 1.19, 4.49], [5.86, 1.47, 7.83], [9.89, 1.16, 1.73], [11.04, 4.21, 7.76], [6.22, 10.18, 1.99], [8.32, 3.06, 10.06], [8.41, 3.56, 4.66], [6.57, 3.5, 1.14], [0.66, 1.81, 11.01], [5.34, 9.03, 8.67], [2.51, 11.19, 7.81]], "O": [[3.01, 4.64, 3.53], [8.8, 6.84, 0.26], [5.79, 7.72, 1.7], [3.52, 5.26, 7.79], [11.46, 8.86, 4.02], [10.55, 8.88, 0.44], [6.62, 8.92, 6.82], [8.9, 3.07, 0.5], [11.0, 2.47, 9.28], [4.34, 10.47, 0.57], [8.14, 11.1, 5.98], [2.19, 1.6, 3.59], [9.28, 4.97, 9.22], [8.91, 8.04, 5.3], [9.98, 1.57, 5.97], [7.08, 1.8, 5.66], [5.21, 2.3, 2.56], [2.51, 0.93, 0.44], [6.78, 4.79, 11.06], [1.07, 8.28, 9.94], [1.07, 1.22, 7.01], [8.54, 8.57, 2.53], [0.42, 5.53, 9.16], [11.46, 5.94, 3.22], [1.32, 9.81, 0.68], [4.19, 2.67, 6.31], [3.45, 8.89, 7.28], [0.85, 4.43, 6.09], [11.1, 10.59, 6.21], [9.47, 4.88, 6.14], [4.31, 11.1, 3.38], [1.78, 10.7, 5.15], [3.53, 10.33, 9.71], [5.16, 11.36, 6.27], [4.48, 7.09, 10.15], [6.73, 5.25, 5.54], [3.72, 1.14, 8.66], [9.79, 10.39, 9.29], [2.59, 8.59, 3.0], [6.51, 1.62, 11.03], [6.25, 11.1, 9.36], [0.86, 11.81, 9.46], [7.55, 7.65, 9.16], [8.2, 11.63, 2.3], [7.81, 4.9, 2.75], [6.42, 9.57, 4.24], [7.67, 9.44, 11.87], [4.33, 4.57, 0.59], [10.56, 0.42, 11.51], [6.45, 3.77, 8.49], [0.8, 3.48, 0.93], [11.4, 6.07, 0.12], [2.19, 6.91, 0.76], [8.34, 1.09, 8.19], [11.21, 11.66, 3.08], [0.88, 8.09, 6.23], [10.42, 3.07, 3.26], [4.71, 7.01, 4.49], [10.19, 7.19, 7.73], [2.53, 3.34, 10.14]]}}, "density": {"method": "The volume that VASP's r²SCAN+rVV10 gave after the learned potential's quench.", "known_error": "It was 4% from the measured density (root mean square) in 45 oxide glasses and dense films.", "g_per_cm3": 6.0}, "thermal_conductivity": {"method": "Calculated by the harmonic theory of Allen and Feldman, in r²SCAN+rVV10 without spin, by our plane-wave PAW DFT code. That relaxed the cell's atoms again at its volume, to 0.003 eV/Å, and found its force constants by perturbation theory, at 500 eV and Γ. They were interpolated to 4×4×4 wavevectors, with the long-ranged forces of the Born charges. A mode's diffusivity sums its couplings to the others by the heat flux, and we gave that sum's delta function a Gaussian's standard deviation of 0.79 meV, which is four spacings of the lower half of the modes. The modes have Bose–Einstein statistics, and the structure is frozen at every temperature. Anharmonicity, the long free paths of sound waves, any electrons' heat and a film's interfaces are left out.", "known_error": "It usually reads low, and it failed its check on films. For about 55 bulk oxide glasses at room temperature, it gave a median 0.8 of the measured value, and 0.65 to 1.1 for eight in ten. About a quarter of those were measured as diffusivities, which we multiplied by our own heat capacities. For 19 oxide and nitride films the median was 0.8 too, but that range was 0.5 to 1.6, and it predicted the changes between one laboratory's films no better than assuming none. In–Zn and In–Ga–Zn oxides read 0.45 to 0.75, and no oxide of Hf or Zr could be checked. Other temperatures are nearly unchecked, and the cold values can be much lower still, as Si₃N₄'s was at 100 K.", "cautions": ["Some of these results are doubtful; see the notes after them."], "at_300_k_w_per_m_k": 0.741, "along_x_y_and_z_at_300_k_w_per_m_k": [0.748, 0.698, 0.777], "by_temperature_w_per_m_k": {"100 K": 0.457, "150 K": 0.584, "200 K": 0.661, "250 K": 0.709, "300 K": 0.741, "400 K": 0.777, "500 K": 0.795, "600 K": 0.806}, "notes_on_the_results": {"cautions": ["In this cell, the Bragg reflections are near or over our limit for a glass, so there may be some crystalline order.", "In this cell, some interpolated modes away from Γ are imaginary, and are left out."]}}, "dielectric_response": {"method": "Perturbation theory in r²SCAN+rVV10 by our DFT code, on a shifted 2×2×2 mesh, with the ions' part from the harmonic modes at Γ. One soft mode can dominate that part in a cell.", "known_error": "These weren't themselves checked against measurements. In 356 oxide cells both constants were a median 2% above those of a method in VASP, whose static constant erred by about 25% against measured oxides. That one was 1.6 to 1.8 times too high for five of nine films with much La or Zr, and only 0.4 to 0.6 of the four highest measured constants, those of Nb₂O₅, SrTa₂O₆, LaLuO₃ and a bismuth borate.", "electronic_dielectric_constant": 4.19, "static_dielectric_constant": 27.4, "mean_born_charges_e": {"Al": 2.61, "La": 4.05, "O": -2.6}}, "notes_on_the_results": {"remarks": ["1 of the 6 melts showed Bragg peaks at first, and ended amorphous only when cooled again, faster."]}, "run_times": ["r²SCAN+rVV10 relaxation, perturbation theory with a field and Allen–Feldman sums in our DFT code (100 atoms): 733 s on 16 vCPUs (AMD EPYC)."]}